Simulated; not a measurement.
{"formula": "PbAcTaO6", "space_group": "P-31c", "property": "relaxed structure and formation energy", "method": {"name": "r²SCAN", "program": "dft", "known_error": "On oxides and halides in our tests, it missed measured formation enthalpies by 0.07 eV per atom and volumes by 1% on average."}, "notes": ["A learned potential took the relaxation's first steps, and DFT finished it. No distortion of lower symmetry was looked for, except any that an order of spins or orbitals brings, so the crystal may be unstable against one.", "The values with spin–orbit coupling rest on a further run, with no atom moved. All the others leave it out. In our tests on four compounds of Pb, formation energies lay 0.12 eV per atom below measured enthalpies on average without the coupling, and 0.03 below with it.", "The hull is built from a list of measured and predicted phases of these elements, in the same method. Most of those were relaxed by a learned potential and then loosely by DFT, which in a few left the potential's cell as it was.", "In our tests the cohesive energies of 22 transition metals missed by 0.4 eV per atom on average, and a compound carries its elements' errors in proportion.", "Without spin–orbit coupling, which lowers free atoms of Tl, Pb, Bi and Po, the cohesive energy is too high.", "The formation energy is relative to fcc Pb, fcc Ac, bcc Ta and O₂ molecules.", "Our list of phases has no other structure of this formula, so none was compared.", "Actinium has no stable isotope, so this crystal is radioactive.", "The gap in r²SCAN is typically 20 to 30% too narrow, by our tests."], "values": {"formation_energy_eV_per_atom": -2.605, "energy_above_hull_meV_per_atom": 71, "cohesive_energy_eV_per_atom": 6.09, "band_gap_eV": 2.55, "gap_is_direct": false, "least_direct_gap_eV": 2.59, "density_g_per_cm3": 8.42, "volume_Å3_per_atom": 15.58, "magnetic_order": "none", "formation_energy_with_spin_orbit_eV_per_atom": -2.574, "band_gap_with_spin_orbit_eV": 2.56, "least_direct_gap_with_spin_orbit_eV": 2.56, "dimensions_of_bonding": 3, "is_polar": false, "nearest_neighbours_Å": {"Ta–O": 2.0, "Pb–O": 2.17, "Ac–O": 2.56}, "neighbours": {"Pb": "6 O at 2.17 Å [PbO₆ octahedron, angles 76 to 95°]", "Ac": "6 O at 2.56 Å [AcO₆ octahedron]", "Ta": "6 O at 2.00 Å [TaO₆ octahedron, angles 84 to 95°]", "O": "1 Ta at 2.00 Å, 1 Pb at 2.17 Å (Ta–O–Pb 100°) and 1 Ac at 2.56 Å"}, "shortest_distances_of_other_pairs_Å": {"Pb–Ta": 3.19}, "lowest_mixture_of_other_formulas": [{"formula": "AcTaO4", "space_group": "Cmc2_1", "share_of_atoms": 0.667, "formation_energy_eV_per_atom": -3.532, "structure_is_by_analogy": true}, {"formula": "PbO2", "space_group": "P4_2/mnm", "share_of_atoms": 0.333, "formation_energy_eV_per_atom": -0.964, "structure_is_from": "the Materials Project"}], "energy_above_that_mixture_meV_per_atom": 71}, "structure": {"cell": {"a": 5.525, "c": 10.609}, "sites": [["Pb", "2c", "1/3", "2/3", 0.25], ["Ac", "2b", 0, 0, 0], ["Ta", "2d", "2/3", "1/3", 0.25], ["O", "12i", 0.0233, 0.3842, 0.6426]], "relaxed_in": "r²SCAN", "before_relaxation": {"source": "a calculated one from the Alexandria database", "space_group": "P-31c", "cell": {"a": 5.578, "c": 10.672}, "sites": [["Pb", "2c", "1/3", "2/3", 0.25], ["Ac", "2b", 0, 0, 0], ["Ta", "2d", "2/3", "1/3", 0.25], ["O", "12i", 0.0251, 0.3825, 0.6421]]}}, "notes_on_the_results": {"notes": ["Through its 6 O, Pb shares edges with 3 Ta, and corners with 6 Ac. Through its 6 O, Ac shares corners with 6 Pb and 6 Ta. Through its 6 O, Ta shares edges with 3 Pb, and corners with 6 Ac.", "No moments survive from a start with parallel spins.", "The band gap is indirect, from a point near k = (0.66, −0.31, 0.48) to Γ. The least direct gap lies at Γ. Here k is in the reciprocal axes of the conventional cell."]}, "run_times": {"relaxation_and_ground_state": ["The learned potential PET-MAD, first guess at the structure, which DFT may not use (18 atoms): 10 s on 4 vCPUs (AMD EPYC).", "r²SCAN single point, 3 runs (18 atoms): from 11 s (32 k-points) to 39 s (48 k-points, spin-polarised) on 4 vCPUs (Intel Xeon), summing to 84 s.", "r²SCAN relaxation (18 atoms, 48 k-points, 7 steps): 84 s on 4 vCPUs (Intel Xeon).", "r²SCAN single point with band energies, 3 runs (18 atoms, 48 k-points): from 17 s (bands at 16 k-points) to 24 s (bands at 36 k-points) on 4 vCPUs (Intel Xeon), summing to 59 s.", "r²SCAN+SOC single point with band energies (18 atoms, 32 k-points, bands at 9 k-points): 51 s on 16 vCPUs (Intel Xeon).", "Together these used 29 vCPU-minutes."]}}